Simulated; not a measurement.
{"formula": "Y2PtB10", "space_group": "Pbam", "property": "electric field gradients and quadrupole couplings", "method": {"name": "r²SCAN", "program": "dft", "known_error": "These runs use's own PAW data, which differ from the ground state's."}, "notes": ["The gradients are for atoms at rest. Vzz is the tensor's principal value of largest size. A coupling is the size of eQVzz/h, for the isotope's tabulated quadrupole moment Q (Stone, IAEA, INDC(NDS)-0833, 2021). A site's number counts its element's sites in the structure's order.", "Spin–orbit coupling is left out, which can move the gradients at and beside Pt. In our tests it moved some heavy elements' by next to nothing, and Bi's in Bi₂Se₃ by over half.", "We haven't compared a gradient at Pt with measurement, so the known error doesn't cover it."], "caution": "Some of these results are doubtful; see the notes after them.", "values": {"sites": {"Y": {"Vzz_1e21_V_per_m2": -1.12, "asymmetry": 0.54}, "Pt": {"Vzz_1e21_V_per_m2": -6.57, "asymmetry": 0.84, "Vzz_axis": "at 33° to its shortest bond (to B)"}, "B1": {"Vzz_1e21_V_per_m2": -1.15, "asymmetry": 0.53, "isotope": "11B", "quadrupole_coupling_size_MHz": 1.13, "highest_NQR_line_MHz": 0.593}, "B2": {"Vzz_1e21_V_per_m2": -1.17, "asymmetry": 0.45, "isotope": "11B", "quadrupole_coupling_size_MHz": 1.15, "highest_NQR_line_MHz": 0.595}, "B3": {"Vzz_1e21_V_per_m2": -1.14, "asymmetry": 0.2, "isotope": "11B", "quadrupole_coupling_size_MHz": 1.12, "highest_NQR_line_MHz": 0.564}, "B4": {"Vzz_1e21_V_per_m2": -1.26, "asymmetry": 0.31, "isotope": "11B", "quadrupole_coupling_size_MHz": 1.24, "highest_NQR_line_MHz": 0.63}}}, "structure": {"cell": {"a": 5.68, "b": 11.341, "c": 4.165}, "sites": [["Y", "4g", 0.1874, 0.3596, 0], ["Pt", "2b", 0, 0, 0.5], ["B", "4h", 0.0533, 0.1935, 0.5], ["B", "4h", 0.1169, 0.5437, 0.5], ["B", "4h", 0.1392, 0.6977, 0.5], ["B", "8i", 0.2189, 0.1204, 0.1973]], "relaxed_in": "r²SCAN", "starting_structure": "a guess, made by putting other elements into another crystal's structure, and relaxing or resizing it with learned potentials"}, "ground_state": {"method": "r²SCAN", "program": "dft", "energy_above_hull_meV_per_atom": 0, "magnetic_order": "none"}, "notes_on_the_results": {"notes": ["By Löwdin's projections in the DFT code, Pt's d orbitals hold 8.62 electrons, and dxy + dx²−y² − (dxz + dyz)/2 − dz² is +0.35, with z along the axis of Vzz. These counts move charge from anions to cations, so they compare only between sites with like neighbours, and to about 0.03 electron. A positive imbalance makes Vzz more positive, but uneven p orbitals, which aren't counted, often outweigh it.", "The gradient at Pt is what is left of large parts that cancel.", "At Y, B1, B2, B3 and B4, a coarser mesh of k-points may change the gradient by up to a quarter, or by 0.04 × 10²¹ V/m² where it is small.", "Where the asymmetry is near 1, Vzz's sign and axis say little."]}, "run_times": {"this_property": ["r²SCAN single point with electric field gradients (26 atoms, 378 k-points): 57 s on 4 vCPUs (Intel Xeon).", "r²SCAN single point with electric field gradients on a coarser k-mesh as a check (26 atoms, 192 k-points): 32 s on 4 vCPUs (Intel Xeon).", "r²SCAN single point (26 atoms, 324 k-points): 16 s on 16 vCPUs (AMD EPYC).", "Together these used 10 vCPU-minutes."]}}